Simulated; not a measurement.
{"formula": "Sc11Ni4Al9", "space_group": "Cmmm", "property": "orbital make-up of the electronic states", "method": {"name": "r²SCAN, with Löwdin's projections of the states", "program": "our DFT code", "known_error": "In our tests on 61 crystals, our DFT code and VASP agreed within 0.05 eV on a centre and 1 point on a share nine times in ten, but another choice of orbitals often changes a share by 10 to 60% of itself, and typically moves a centre by 0.1 eV, or by 0.3 for an early metal's d and 0.7 for a metal's p."}, "notes": ["Our DFT code projects the states on free atoms' orbitals, made orthogonal by Löwdin's method, and our own script averages over energy, so counts and shares are approximate.", "A shell's centre is the mean energy of the middle 80% of its filled states, over all its element's atoms, and its marks are the means around their 10% and 90% points. Its count includes its share of the bonds, so a formally empty shell has one too.", "Energies are from the Fermi level, and states are counted down to −12 eV, or −17 for Sc 3d and Al 3p. A shell may have gaps between its marks, so its centre is a mean and needn't be a level. Weight in a distant band can pull a mark far out, and the centre too.", "Densities of states are of both spins, and are converged to about 5%, except beside narrow peaks and in dips. Those at the Fermi level are averaged over about 0.1 eV, so beside a steep edge they take in its tail.", "The rest of the states lies in shells that aren't named, such as most elements' outer s, or in no orbital, as between the atoms. Most metals' empty p shells aren't projected on, so their neighbours' counts and shares take in part of that weight.", "The d shell of Sc is wide enough to take in part of the neighbours' states, so its weight in the filled states and at the Fermi level can be too high."], "values": {"filled_shells": {"Sc 3d": {"electrons_per_atom": 1.9, "centre_eV": -1.89, "lower_mark_eV": -4.4, "upper_mark_eV": -0.3}, "Ni 3d": {"electrons_per_atom": 8.9, "centre_eV": -2.3, "lower_mark_eV": -3.0, "upper_mark_eV": -1.4}, "Al 3p": {"electrons_per_atom": 2.5, "centre_eV": -2.51, "lower_mark_eV": -5.5, "upper_mark_eV": -0.7}}, "states_at_the_fermi_level_per_eV_per_atom": 0.47, "mean_states_per_eV_per_atom_in_ranges_from_the_fermi_level": {"−1.5 to 0 eV": 0.64, "−0.3 to 0 eV": 0.44, "0 to 0.3 eV": 0.58, "0 to 1.5 eV": 0.7}, "shares_at_the_fermi_level_percent": {"Sc 3d": 60, "Al 3p": 18, "Ni 3d": 8, "the rest": 13}, "states_at_the_fermi_level_per_eV_per_atom_of_its_element": {"Sc 3d": 0.62, "Ni 3d": 0.23, "Al 3p": 0.23}}, "structure": {"cell": {"a": 13.25, "b": 19.919, "c": 3.26}, "sites": [["Sc", "2a", 0, 0, 0], ["Sc", "4g", 0.3088, 0, 0], ["Sc", "4i", 0, 0.1601, 0], ["Sc", "4i", 0, 0.3728, 0], ["Sc", "8p", 0.2418, 0.1716, 0], ["Ni", "8q", 0.1537, 0.3981, 0.5], ["Al", "2c", 0.5, 0, 0.5], ["Al", "8q", 0.1031, 0.265, 0.5], ["Al", "8q", 0.1484, 0.0701, 0.5]], "relaxed_in": "r²SCAN", "starting_structure": "a calculated one from the Alexandria database"}, "ground_state": {"method": "r²SCAN", "program": "our DFT code", "energy_above_hull_meV_per_atom": 0, "magnetic_order": "none"}, "notes_on_the_results": {"notes": ["Within 1.5 eV of the Fermi level the density of states, per eV and atom and averaged over about 0.1 eV, is highest (1.00) at +1.40 eV. Within 1.5 eV of the Fermi level it is lowest (0.43) at −0.15 eV."]}, "run_times": {"this_property": ["Our DFT code, r²SCAN single point with density of states (24 atoms, 176 k-points, 720-point k-mesh for the density of states): 83 s on 16 vCPUs (AMD EPYC)."]}}